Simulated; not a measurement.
{"material": "amorphous Al₀.₆Ta₀.₄O₁.₉ on 4H-SiC", "family": "amorphous insulators on GaN and silicon carbide", "design": {"channel": "4H-SiC", "host": "Al", "guest": "Ta", "share": 0.4, "nitrogen": 0}, "what": "one periodic stack of amorphous Al₀.₆Ta₀.₄O₁.₉ and 4H-SiC(0001), with two interfaces", "formula": "Al22Ta14C120H24O80Si120", "method": "Quenched from the melt with the learned potential PET-MAD, and partly relaxed in r²SCAN with the channel's inner planes held. The barriers use this stack's line-up, HSE06 edges for the channel, and dielectric-dependent PBE0 edges for the vibrating glass. The channel is two mirrored halves, whose backs are capped with hydrogen and face each other across a gap.", "check_against_measurements": {"summary": "Barriers for holes were compared with 18 photoemission values from three groups, mostly of simple oxides on GaN. A change of insulator within one group's values was 0.63 eV off, against 1.03 eV for predicting no change, but among the metal oxides alone it was hardly better than predicting no change. Barriers for electrons failed the same check (1.6 eV off, no better than no change), and oxynitrides, the interface's own dipole and the other properties are unchecked.", "properties": {"barrier for holes": {"bar": "missed, with an error in a change of 0.63 eV, where 0.5 was allowed and predicting no change gives 1.03", "least_change_taken_as_resolved": "0.65 eV"}}, "failed": {"barrier for electrons": "an error in a change of 1.63 eV, against a bar of 0.50 and 1.60 for predicting no change"}}, "known_limit": "Against 12 measured cases on GaN and SiC, ten of this method's conduction edges were within about 0.8 eV, as often high as low. MgO's was about 3 eV too low, and that of an oxide of Al and Ti 1.5 eV too high. So a change in the barrier for electrons between insulators was no better than predicting none.", "caveats": ["By our own rule, a cell is partly crystallised if its cations' strongest Bragg peak is over half a perfect crystal's. Glassy ones have 0.15 to 0.4 of it, and some lie between.", "The hybrid's gaps of these glasses can miss those of real films by about 2 eV either way. Silica's is 9.9 eV against a measured 8.9 (Afanas'ev and Stesmans, 2000), and MgO's barriers on GaN are 2.3 eV for holes and 0.1 for electrons, against a measured 1.2 and 2.8 (Supardan and colleagues, 2019)."], "against_photoemission": "This very pair wasn't compared. In the check's Al₂O₃ on 4H-SiC, the insulator's conduction edge over the channel's valence edge is 0.82 eV below one group's measured value, and the barrier for holes is 0.71 eV above one group's measured value. This design may miss by another amount.", "quench_ps": 13.8, "partly_crystallised": false, "strongest_bragg_peak_of_the_cations": 0.205, "barriers_ev": {"electrons": 0.779, "holes": 2.572}, "r2scan_gap_at_one_k_point_ev": 1.976, "largest_force_left_ev_angstrom": 0.529, "structure_from_learned_potential": {"lattice_angstrom": [[9.228, 5.328, 0.0], [-9.228, 5.328, 0.0], [0.0, 0.0, 45.052]], "sites_fractional": [["Si", 0.0057, 0.5077, 0.6088], ["Si", 0.1658, 0.8348, 0.6062], ["Si", 0.0022, 0.0089, 0.6097], ["Si", 0.1708, 0.3366, 0.6082], ["Si", 0.3357, 0.6756, 0.6095], ["Si", 0.3319, 0.1677, 0.6068], ["Si", 0.4992, 0.5014, 0.6076], ["Si", 0.664, 0.8414, 0.6093], ["Si", 0.496, 0.0046, 0.6066], ["Si", 0.6689, 0.335, 0.6069], ["Si", 0.8303, 0.6656, 0.6088], ["Si", 0.8351, 0.1767, 0.6103], ["C", 0.169, 0.6701, 0.5935], ["C", 0.3308, 0.0025, 0.5925], ["C", 0.1675, 0.17, 0.5934], ["C", 0.3354, 0.5065, 0.5953], ["C", 0.4995, 0.8383, 0.5939], ["C", 0.5011, 0.3357, 0.5941], ["C", 0.6661, 0.6716, 0.5956], ["C", 0.8339, 0.0064, 0.5962], ["C", 0.6669, 0.169, 0.5941], ["C", 0.8357, 0.5029, 0.5944], ["C", 0.9962, 0.8357, 0.5958], ["C", 0.0037, 0.339, 0.5953], ["Si", 0.1673, 0.6669, 0.5522], ["Si", 0.3329, 0.0003, 0.5515], ["Si", 0.1664, 0.1669, 0.5521], ["Si", 0.3336, 0.5014, 0.5528], ["Si", 0.4997, 0.8338, 0.5523], ["Si", 0.5, 0.3335, 0.5522], ["Si", 0.6666, 0.6678, 0.5528], ["Si", 0.8334, 0.0014, 0.5533], ["Si", 0.667, 0.1669, 0.5523], ["Si", 0.8342, 0.5007, 0.5524], ["Si", 0.9988, 0.8338, 0.5529], ["Si", 0.0006, 0.3342, 0.553], ["C", 0.1667, 0.5, 0.5385], ["C", 0.3333, 0.8333, 0.5385], ["C", 0.1667, 1.0, 0.5385], ["C", 0.3333, 0.3333, 0.5385], ["C", 0.5, 0.6667, 0.5385], ["C", 0.5, 0.1667, 0.5385], ["C", 0.6667, 0.5, 0.5385], ["C", 0.8333, 0.8333, 0.5385], ["C", 0.6667, 1.0, 0.5385], ["C", 0.8333, 0.3333, 0.5385], ["C", 0.0, 0.6667, 0.5385], ["C", 0.0, 0.1667, 0.5385], ["Si", 0.1667, 0.5, 0.4965], ["Si", 0.3333, 0.8333, 0.4965], ["Si", 0.1667, 1.0, 0.4965], ["Si", 0.3333, 0.3333, 0.4965], ["Si", 0.5, 0.6667, 0.4965], ["Si", 0.5, 0.1667, 0.4965], ["Si", 0.6667, 0.5, 0.4965], ["Si", 0.8333, 0.8333, 0.4965], ["Si", 0.6667, 1.0, 0.4965], ["Si", 0.8333, 0.3333, 0.4965], ["Si", 0.0, 0.6667, 0.4965], ["Si", 0.0, 0.1667, 0.4965], ["C", 0.1667, 0.6667, 0.4825], ["C", 0.3333, 0.0, 0.4825], ["C", 0.1667, 0.1667, 0.4825], ["C", 0.3333, 0.5, 0.4825], ["C", 0.5, 0.8333, 0.4825], ["C", 0.5, 0.3333, 0.4825], ["C", 0.6667, 0.6667, 0.4825], ["C", 0.8333, 0.0, 0.4825], ["C", 0.6667, 0.1667, 0.4825], ["C", 0.8333, 0.5, 0.4825], ["C", 0.0, 0.8333, 0.4825], ["C", 0.0, 0.3333, 0.4825], ["Si", 0.1667, 0.6667, 0.4406], ["Si", 0.3333, 0.0, 0.4406], ["Si", 0.1667, 0.1667, 0.4406], ["Si", 0.3333, 0.5, 0.4406], ["Si", 0.5, 0.8333, 0.4406], ["Si", 0.5, 0.3333, 0.4406], ["Si", 0.6667, 0.6667, 0.4406], ["Si", 0.8333, 0.0, 0.4406], ["Si", 0.6667, 0.1667, 0.4406], ["Si", 0.8333, 0.5, 0.4406], ["Si", 0.0, 0.8333, 0.4406], ["Si", 0.0, 0.3333, 0.4406], ["C", 1.0, 0.5, 0.4268], ["C", 0.1667, 0.8333, 0.4268], ["C", 0.0, 0.0, 0.4268], ["C", 0.1667, 0.3333, 0.4268], ["C", 0.3333, 0.6667, 0.4268], ["C", 0.3333, 0.1667, 0.4268], ["C", 0.5, 0.5, 0.4268], ["C", 0.6667, 0.8333, 0.4268], ["C", 0.5, 1.0, 0.4268], ["C", 0.6667, 0.3333, 0.4268], ["C", 0.8333, 0.6667, 0.4268], ["C", 0.8333, 0.1667, 0.4268], ["Si", 1.0, 0.5, 0.3847], ["Si", 0.1667, 0.8333, 0.3847], ["Si", 0.0, 0.0, 0.3847], ["Si", 0.1667, 0.3333, 0.3847], ["Si", 0.3333, 0.6667, 0.3847], ["Si", 0.3333, 0.1667, 0.3847], ["Si", 0.5, 0.5, 0.3847], ["Si", 0.6667, 0.8333, 0.3847], ["Si", 0.5, 1.0, 0.3847], ["Si", 0.6667, 0.3333, 0.3847], ["Si", 0.8333, 0.6667, 0.3847], ["Si", 0.8333, 0.1667, 0.3847], ["C", 0.1667, 0.6667, 0.3707], ["C", 0.3333, 0.0, 0.3707], ["C", 0.1667, 0.1667, 0.3707], ["C", 0.3333, 0.5, 0.3707], ["C", 0.5, 0.8333, 0.3707], ["C", 0.5, 0.3333, 0.3707], ["C", 0.6667, 0.6667, 0.3707], ["C", 0.8333, 0.0, 0.3707], ["C", 0.6667, 0.1667, 0.3707], ["C", 0.8333, 0.5, 0.3707], ["C", 0.0, 0.8333, 0.3707], ["C", 0.0, 0.3333, 0.3707], ["H", 0.1667, 0.6667, 0.347], ["H", 0.3333, 0.0, 0.347], ["H", 0.1667, 0.1667, 0.347], ["H", 0.3333, 0.5, 0.347], ["H", 0.5, 0.8333, 0.347], ["H", 0.5, 0.3333, 0.347], ["H", 0.6667, 0.6667, 0.347], ["H", 0.8333, 0.0, 0.347], ["H", 0.6667, 0.1667, 0.347], ["H", 0.8333, 0.5, 0.347], ["H", 0.0, 0.8333, 0.347], ["H", 0.0, 0.3333, 0.347], ["Si", 0.9997, 0.4983, 0.9994], ["Si", 0.1722, 0.8336, 0.9989], ["Si", 0.0012, 0.0026, 0.0005], ["Si", 0.1693, 0.3378, 0.0008], ["Si", 0.3385, 0.6667, 0.0004], ["Si", 0.3369, 0.1705, 0.9998], ["Si", 0.5042, 0.5026, 0.0006], ["Si", 0.6764, 0.8378, 0.9991], ["Si", 0.5022, 0.998, 0.9994], ["Si", 0.6581, 0.3259, 0.998], ["Si", 0.8417, 0.6688, 0.9981], ["Si", 0.8285, 0.1652, 0.9989], ["C", 0.1674, 0.6659, 0.0135], ["C", 0.3356, 0.0006, 0.0126], ["C", 0.1688, 0.1676, 0.014], ["C", 0.3365, 0.5016, 0.0147], ["C", 0.506, 0.8344, 0.0137], ["C", 0.4998, 0.3338, 0.0145], ["C", 0.675, 0.6699, 0.013], ["C", 0.8375, 0.0037, 0.0145], ["C", 0.664, 0.1651, 0.0141], ["C", 0.8312, 0.4972, 0.0118], ["C", 0.0053, 0.8354, 0.0128], ["C", 0.9985, 0.3333, 0.0131], ["Si", 0.1665, 0.6664, 0.0556], ["Si", 0.3337, 0.0001, 0.0554], ["Si", 0.1671, 0.1668, 0.0559], ["Si", 0.3339, 0.5003, 0.0561], ["Si", 0.5017, 0.8339, 0.0556], ["Si", 0.4999, 0.3331, 0.0559], ["Si", 0.6687, 0.6675, 0.0553], ["Si", 0.8339, 0.0008, 0.0559], ["Si", 0.6659, 0.1662, 0.0556], ["Si", 0.8323, 0.4992, 0.0549], ["Si", 0.0009, 0.8335, 0.0555], ["Si", 0.9993, 0.3333, 0.0555], ["C", 0.1667, 0.5, 0.0697], ["C", 0.3333, 0.8333, 0.0697], ["C", 0.1667, 1.0, 0.0697], ["C", 0.3333, 0.3333, 0.0697], ["C", 0.5, 0.6667, 0.0697], ["C", 0.5, 0.1667, 0.0697], ["C", 0.6667, 0.5, 0.0697], ["C", 0.8333, 0.8333, 0.0697], ["C", 0.6667, 1.0, 0.0697], ["C", 0.8333, 0.3333, 0.0697], ["C", 0.0, 0.6667, 0.0697], ["C", 0.0, 0.1667, 0.0697], ["Si", 0.1667, 0.5, 0.1118], ["Si", 0.3333, 0.8333, 0.1118], ["Si", 0.1667, 1.0, 0.1118], ["Si", 0.3333, 0.3333, 0.1118], ["Si", 0.5, 0.6667, 0.1118], ["Si", 0.5, 0.1667, 0.1118], ["Si", 0.6667, 0.5, 0.1118], ["Si", 0.8333, 0.8333, 0.1118], ["Si", 0.6667, 1.0, 0.1118], ["Si", 0.8333, 0.3333, 0.1118], ["Si", 0.0, 0.6667, 0.1118], ["Si", 0.0, 0.1667, 0.1118], ["C", 0.1667, 0.6667, 0.1258], ["C", 0.3333, 0.0, 0.1258], ["C", 0.1667, 0.1667, 0.1258], ["C", 0.3333, 0.5, 0.1258], ["C", 0.5, 0.8333, 0.1258], ["C", 0.5, 0.3333, 0.1258], ["C", 0.6667, 0.6667, 0.1258], ["C", 0.8333, 0.0, 0.1258], ["C", 0.6667, 0.1667, 0.1258], ["C", 0.8333, 0.5, 0.1258], ["C", 0.0, 0.8333, 0.1258], ["C", 0.0, 0.3333, 0.1258], ["Si", 0.1667, 0.6667, 0.1677], ["Si", 0.3333, 0.0, 0.1677], ["Si", 0.1667, 0.1667, 0.1677], ["Si", 0.3333, 0.5, 0.1677], ["Si", 0.5, 0.8333, 0.1677], ["Si", 0.5, 0.3333, 0.1677], ["Si", 0.6667, 0.6667, 0.1677], ["Si", 0.8333, 0.0, 0.1677], ["Si", 0.6667, 0.1667, 0.1677], ["Si", 0.8333, 0.5, 0.1677], ["Si", 0.0, 0.8333, 0.1677], ["Si", 0.0, 0.3333, 0.1677], ["C", 1.0, 0.5, 0.1815], ["C", 0.1667, 0.8333, 0.1815], ["C", 0.0, 0.0, 0.1815], ["C", 0.1667, 0.3333, 0.1815], ["C", 0.3333, 0.6667, 0.1815], ["C", 0.3333, 0.1667, 0.1815], ["C", 0.5, 0.5, 0.1815], ["C", 0.6667, 0.8333, 0.1815], ["C", 0.5, 1.0, 0.1815], ["C", 0.6667, 0.3333, 0.1815], ["C", 0.8333, 0.6667, 0.1815], ["C", 0.8333, 0.1667, 0.1815], ["Si", 1.0, 0.5, 0.2235], ["Si", 0.1667, 0.8333, 0.2235], ["Si", 0.0, 0.0, 0.2235], ["Si", 0.1667, 0.3333, 0.2235], ["Si", 0.3333, 0.6667, 0.2235], ["Si", 0.3333, 0.1667, 0.2235], ["Si", 0.5, 0.5, 0.2235], ["Si", 0.6667, 0.8333, 0.2235], ["Si", 0.5, 1.0, 0.2235], ["Si", 0.6667, 0.3333, 0.2235], ["Si", 0.8333, 0.6667, 0.2235], ["Si", 0.8333, 0.1667, 0.2235], ["C", 0.1667, 0.6667, 0.2375], ["C", 0.3333, 0.0, 0.2375], ["C", 0.1667, 0.1667, 0.2375], ["C", 0.3333, 0.5, 0.2375], ["C", 0.5, 0.8333, 0.2375], ["C", 0.5, 0.3333, 0.2375], ["C", 0.6667, 0.6667, 0.2375], ["C", 0.8333, 0.0, 0.2375], ["C", 0.6667, 0.1667, 0.2375], ["C", 0.8333, 0.5, 0.2375], ["C", 0.0, 0.8333, 0.2375], ["C", 0.0, 0.3333, 0.2375], ["H", 0.1667, 0.6667, 0.2613], ["H", 0.3333, 0.0, 0.2613], ["H", 0.1667, 0.1667, 0.2613], ["H", 0.3333, 0.5, 0.2613], ["H", 0.5, 0.8333, 0.2613], ["H", 0.5, 0.3333, 0.2613], ["H", 0.6667, 0.6667, 0.2613], ["H", 0.8333, 0.0, 0.2613], ["H", 0.6667, 0.1667, 0.2613], ["H", 0.8333, 0.5, 0.2613], ["H", 0.0, 0.8333, 0.2613], ["H", 0.0, 0.3333, 0.2613], ["O", 0.8731, 0.8931, 0.7971], ["Ta", 0.1652, 0.1843, 0.6727], ["Ta", 0.0266, 0.6609, 0.9371], ["O", 0.9313, 0.7893, 0.8466], ["Ta", 0.314, 0.272, 0.7365], ["O", 0.6746, 0.3396, 0.6439], ["O", 0.933, 0.2404, 0.7544], ["O", 0.4453, 0.1411, 0.8045], ["O", 0.616, 0.15, 0.9143], ["O", 0.1777, 0.4288, 0.8699], ["O", 0.1881, 0.3278, 0.6441], ["Al", 0.7507, 0.3595, 0.7289], ["O", 0.1527, 0.193, 0.9132], ["O", 0.324, 0.8262, 0.8134], ["Ta", 0.0712, 0.3931, 0.7317], ["Al", 0.2788, 0.579, 0.892], ["Al", 0.454, 0.8108, 0.836], ["O", 0.5289, 0.7746, 0.7066], ["O", 0.1592, 0.1478, 0.8098], ["Ta", 0.7556, 0.6641, 0.74], ["O", 0.5656, 0.7661, 0.8129], ["O", 0.7062, 0.8566, 0.9636], ["O", 0.1691, 0.5395, 0.6998], ["O", 0.3278, 0.1739, 0.9626], ["O", 0.0855, 0.5486, 0.7584], ["Al", 0.7227, 0.9096, 0.7961], ["O", 0.0229, 0.5346, 0.6449], ["O", 0.3436, 0.6728, 0.965], ["O", 0.9115, 0.6192, 0.9025], ["O", 0.2428, 0.3977, 0.7471], ["O", 0.4899, 0.3287, 0.755], ["Ta", 0.1843, 0.0779, 0.8872], ["O", 0.3738, 0.7337, 0.7637], ["Al", 0.3684, 0.002, 0.8311], ["O", 0.2105, 0.6812, 0.9155], ["O", 0.6673, 0.2267, 0.7566], ["O", 0.625, 0.3009, 0.9631], ["O", 0.7902, 0.1585, 0.8635], ["O", 0.1736, 0.8354, 0.6423], ["O", 0.9825, 0.899, 0.9053], ["Al", 0.856, 0.0418, 0.878], ["O", 0.428, 0.5798, 0.9099], ["Ta", 0.6509, 0.4869, 0.6681], ["Al", 0.5123, 0.3652, 0.874], ["Al", 0.6726, 0.0421, 0.9368], ["O", 0.7631, 0.334, 0.8109], ["O", 0.5286, 0.8707, 0.9178], ["O", 0.8021, 0.1542, 0.9638], ["Ta", 0.5981, 0.3123, 0.7919], ["O", 0.4154, 0.7091, 0.8675], ["O", 0.883, 0.687, 0.9613], ["O", 0.5059, 0.4847, 0.6446], ["Ta", 0.8199, 0.7139, 0.8799], ["O", 0.3397, 0.6964, 0.6459], ["O", 0.9245, 0.83, 0.7338], ["Al", 0.3064, 0.9908, 0.6624], ["O", 0.6425, 0.8513, 0.6453], ["O", 0.1869, 0.0144, 0.6876], ["O", 0.3563, 0.3031, 0.6956], ["O", 0.1871, 0.0805, 0.7415], ["Al", 0.8408, 0.2383, 0.8273], ["O", 0.9975, 0.5095, 0.9616], ["Al", 0.8499, 0.8968, 0.9365], ["Ta", 0.0495, 0.9478, 0.8176], ["O", 0.8819, 0.3457, 0.7067], ["O", 0.7521, 0.0834, 0.804], ["O", 0.2129, 0.9833, 0.8491], ["O", 0.6783, 0.941, 0.7582], ["O", 0.6455, 0.5534, 0.8673], ["O", 0.7282, 0.8508, 0.8703], ["O", 0.0781, 0.2343, 0.7019], ["Ta", 0.1541, 0.67, 0.6748], ["O", 0.8352, 0.2048, 0.6454], ["O", 0.17, 0.3317, 0.9651], ["O", 0.3364, 0.4687, 0.8144], ["O", 0.6434, 0.0668, 0.6887], ["O", 0.8176, 0.0261, 0.9163], ["O", 0.2201, 0.8518, 0.7422], ["Al", 0.7568, 0.2478, 0.6752], ["O", 0.0492, 0.7277, 0.6969], ["O", 0.5937, 0.6623, 0.7615], ["O", 0.5989, 0.4812, 0.8043], ["O", 0.0197, 0.0373, 0.6455], ["Al", 0.3713, 0.8098, 0.941], ["O", 0.5231, 0.373, 0.9136], ["Ta", 0.2073, 0.742, 0.7736], ["O", 0.023, 0.0909, 0.8589], ["Al", 0.5433, 0.5357, 0.9291], ["O", 0.0085, 0.0124, 0.9629], ["O", 0.3189, 0.2692, 0.8642], ["O", 0.3356, 0.8638, 0.6859], ["Al", 0.5107, 0.5815, 0.8008], ["O", 0.6773, 0.6081, 0.7023], ["Al", 0.6168, 0.1379, 0.8754], ["Ta", 0.5245, 0.8816, 0.6743], ["O", 0.6573, 0.3452, 0.6956], ["O", 0.8026, 0.6319, 0.6456], ["Al", 0.566, 0.7585, 0.8948], ["O", 0.1813, 0.8216, 0.961], ["O", 0.5034, 0.9853, 0.8514], ["O", 0.4919, 0.9829, 0.9623], ["O", 0.4746, 0.0062, 0.6427], ["Al", 0.1686, 0.1824, 0.9506], ["Al", 0.1118, 0.9028, 0.7206], ["Al", 0.4987, 0.2117, 0.9334], ["O", 0.5118, 0.5065, 0.9655], ["Al", 0.7569, 0.1301, 0.7656], ["O", 0.0232, 0.3136, 0.8209], ["Al", 0.5296, 0.7806, 0.7449], ["Ta", 0.186, 0.3187, 0.8372], ["O", 0.5732, 0.2571, 0.8596], ["O", 0.7937, 0.5188, 0.7492], ["O", 0.1049, 0.8378, 0.7943], ["O", 0.7018, 0.7134, 0.9175], ["O", 0.3239, 0.1518, 0.6433], ["O", 0.3346, 0.0811, 0.9085]]}, "structure_after_r2scan": {"lattice_angstrom": [[9.228, 5.328, 0.0], [-9.228, 5.328, 0.0], [0.0, 0.0, 45.052]], "sites_fractional": [["Si", 0.0037, 0.504, 0.6089], ["Si", 0.1643, 0.8307, 0.6066], ["Si", 0.0005, 0.0046, 0.6097], ["Si", 0.1692, 0.3327, 0.6085], ["Si", 0.3341, 0.6715, 0.6095], ["Si", 0.3305, 0.1633, 0.6067], ["Si", 0.4979, 0.4984, 0.6078], ["Si", 0.663, 0.8377, 0.6091], ["Si", 0.4953, 0.0012, 0.6068], ["Si", 0.666, 0.3318, 0.6063], ["Si", 0.8284, 0.662, 0.609], ["Si", 0.8332, 0.1732, 0.6102], ["C", 0.1673, 0.6667, 0.5937], ["C", 0.3297, 0.9987, 0.5927], ["C", 0.1661, 0.1666, 0.5936], ["C", 0.3337, 0.5028, 0.5955], ["C", 0.4983, 0.8352, 0.594], ["C", 0.4984, 0.3325, 0.5939], ["C", 0.6649, 0.6687, 0.5956], ["C", 0.8328, 0.0034, 0.5962], ["C", 0.6653, 0.1661, 0.594], ["C", 0.8343, 0.5001, 0.5944], ["C", 0.9953, 0.8324, 0.596], ["C", 0.0023, 0.3357, 0.5956], ["Si", 0.1671, 0.6663, 0.5523], ["Si", 0.3327, 0.9996, 0.5516], ["Si", 0.1662, 0.1663, 0.5522], ["Si", 0.3333, 0.5007, 0.5528], ["Si", 0.4994, 0.8334, 0.5524], ["Si", 0.4993, 0.3329, 0.5521], ["Si", 0.6664, 0.6673, 0.5529], ["Si", 0.8333, 0.001, 0.5533], ["Si", 0.6666, 0.1662, 0.5523], ["Si", 0.8341, 0.5002, 0.5524], ["Si", 0.9985, 0.833, 0.553], ["Si", 0.0005, 0.3337, 0.5531], ["C", 0.1667, 0.5, 0.5385], ["C", 0.3333, 0.8333, 0.5385], ["C", 0.1667, 1.0, 0.5385], ["C", 0.3333, 0.3333, 0.5385], ["C", 0.5, 0.6667, 0.5385], ["C", 0.5, 0.1667, 0.5385], ["C", 0.6667, 0.5, 0.5385], ["C", 0.8333, 0.8333, 0.5385], ["C", 0.6667, 1.0, 0.5385], ["C", 0.8333, 0.3333, 0.5385], ["C", 0.0, 0.6667, 0.5385], ["C", 0.0, 0.1667, 0.5385], ["Si", 0.1667, 0.5, 0.4965], ["Si", 0.3333, 0.8333, 0.4965], ["Si", 0.1667, 1.0, 0.4965], ["Si", 0.3333, 0.3333, 0.4965], ["Si", 0.5, 0.6667, 0.4965], ["Si", 0.5, 0.1667, 0.4965], ["Si", 0.6667, 0.5, 0.4965], ["Si", 0.8333, 0.8333, 0.4965], ["Si", 0.6667, 1.0, 0.4965], ["Si", 0.8333, 0.3333, 0.4965], ["Si", 0.0, 0.6667, 0.4965], ["Si", 0.0, 0.1667, 0.4965], ["C", 0.1667, 0.6667, 0.4825], ["C", 0.3333, 0.0, 0.4825], ["C", 0.1667, 0.1667, 0.4825], ["C", 0.3333, 0.5, 0.4825], ["C", 0.5, 0.8333, 0.4825], ["C", 0.5, 0.3333, 0.4825], ["C", 0.6667, 0.6667, 0.4825], ["C", 0.8333, 0.0, 0.4825], ["C", 0.6667, 0.1667, 0.4825], ["C", 0.8333, 0.5, 0.4825], ["C", 0.0, 0.8333, 0.4825], ["C", 0.0, 0.3333, 0.4825], ["Si", 0.1667, 0.6667, 0.4406], ["Si", 0.3333, 0.0, 0.4406], ["Si", 0.1667, 0.1667, 0.4406], ["Si", 0.3333, 0.5, 0.4406], ["Si", 0.5, 0.8333, 0.4406], ["Si", 0.5, 0.3333, 0.4406], ["Si", 0.6667, 0.6667, 0.4406], ["Si", 0.8333, 0.0, 0.4406], ["Si", 0.6667, 0.1667, 0.4406], ["Si", 0.8333, 0.5, 0.4406], ["Si", 0.0, 0.8333, 0.4406], ["Si", 0.0, 0.3333, 0.4406], ["C", 1.0, 0.5, 0.4268], ["C", 0.1667, 0.8333, 0.4268], ["C", 0.0, 0.0, 0.4268], ["C", 0.1667, 0.3333, 0.4268], ["C", 0.3333, 0.6667, 0.4268], ["C", 0.3333, 0.1667, 0.4268], ["C", 0.5, 0.5, 0.4268], ["C", 0.6667, 0.8333, 0.4268], ["C", 0.5, 1.0, 0.4268], ["C", 0.6667, 0.3333, 0.4268], ["C", 0.8333, 0.6667, 0.4268], ["C", 0.8333, 0.1667, 0.4268], ["Si", 1.0, 0.5, 0.3847], ["Si", 0.1667, 0.8333, 0.3847], ["Si", 0.0, 0.0, 0.3847], ["Si", 0.1667, 0.3333, 0.3847], ["Si", 0.3333, 0.6667, 0.3847], ["Si", 0.3333, 0.1667, 0.3847], ["Si", 0.5, 0.5, 0.3847], ["Si", 0.6667, 0.8333, 0.3847], ["Si", 0.5, 1.0, 0.3847], ["Si", 0.6667, 0.3333, 0.3847], ["Si", 0.8333, 0.6667, 0.3847], ["Si", 0.8333, 0.1667, 0.3847], ["C", 0.1667, 0.6667, 0.3707], ["C", 0.3333, 0.0, 0.3707], ["C", 0.1667, 0.1667, 0.3707], ["C", 0.3333, 0.5, 0.3707], ["C", 0.5, 0.8333, 0.3707], ["C", 0.5, 0.3333, 0.3707], ["C", 0.6667, 0.6667, 0.3707], ["C", 0.8333, 0.0, 0.3707], ["C", 0.6667, 0.1667, 0.3707], ["C", 0.8333, 0.5, 0.3707], ["C", 0.0, 0.8333, 0.3707], ["C", 0.0, 0.3333, 0.3707], ["H", 0.1667, 0.6667, 0.347], ["H", 0.3333, 0.0, 0.347], ["H", 0.1667, 0.1667, 0.347], ["H", 0.3333, 0.5, 0.347], ["H", 0.5, 0.8333, 0.347], ["H", 0.5, 0.3333, 0.347], ["H", 0.6667, 0.6667, 0.347], ["H", 0.8333, 0.0, 0.347], ["H", 0.6667, 0.1667, 0.347], ["H", 0.8333, 0.5, 0.347], ["H", 0.0, 0.8333, 0.347], ["H", 0.0, 0.3333, 0.347], ["Si", 0.9987, 0.4977, 0.0001], ["Si", 0.1705, 0.8321, 0.9995], ["Si", 0.9993, 1.0, 0.0011], ["Si", 0.168, 0.3357, 0.0007], ["Si", 0.3368, 0.6651, 0.0006], ["Si", 0.3357, 0.1683, 0.0004], ["Si", 0.502, 0.5001, 0.0011], ["Si", 0.6735, 0.8355, 0.9997], ["Si", 0.5005, 0.9963, 0.9999], ["Si", 0.6568, 0.3238, 0.9985], ["Si", 0.8393, 0.6674, 0.9988], ["Si", 0.8276, 0.1634, 0.9991], ["C", 0.1665, 0.6648, 0.0137], ["C", 0.3345, 0.9991, 0.013], ["C", 0.1673, 0.1658, 0.0141], ["C", 0.3347, 0.4999, 0.0147], ["C", 0.5041, 0.8328, 0.0139], ["C", 0.4988, 0.3324, 0.0148], ["C", 0.6727, 0.6681, 0.0132], ["C", 0.8357, 0.0016, 0.0146], ["C", 0.6635, 0.1637, 0.0142], ["C", 0.8298, 0.4958, 0.0119], ["C", 0.0038, 0.8337, 0.0132], ["C", 0.9979, 0.332, 0.013], ["Si", 0.1664, 0.6662, 0.0557], ["Si", 0.3336, 0.9998, 0.0556], ["Si", 0.1668, 0.1665, 0.056], ["Si", 0.3335, 0.5, 0.0561], ["Si", 0.5015, 0.8336, 0.0557], ["Si", 0.4996, 0.3328, 0.056], ["Si", 0.6683, 0.6672, 0.0555], ["Si", 0.8335, 0.0005, 0.056], ["Si", 0.6657, 0.1658, 0.0557], ["Si", 0.8319, 0.4988, 0.0551], ["Si", 0.0006, 0.8332, 0.0557], ["Si", 0.9991, 0.333, 0.0555], ["C", 0.1667, 0.5, 0.0697], ["C", 0.3333, 0.8333, 0.0697], ["C", 0.1667, 1.0, 0.0697], ["C", 0.3333, 0.3333, 0.0697], ["C", 0.5, 0.6667, 0.0697], ["C", 0.5, 0.1667, 0.0697], ["C", 0.6667, 0.5, 0.0697], ["C", 0.8333, 0.8333, 0.0697], ["C", 0.6667, 1.0, 0.0697], ["C", 0.8333, 0.3333, 0.0697], ["C", 0.0, 0.6667, 0.0697], ["C", 0.0, 0.1667, 0.0697], ["Si", 0.1667, 0.5, 0.1118], ["Si", 0.3333, 0.8333, 0.1118], ["Si", 0.1667, 1.0, 0.1118], ["Si", 0.3333, 0.3333, 0.1118], ["Si", 0.5, 0.6667, 0.1118], ["Si", 0.5, 0.1667, 0.1118], ["Si", 0.6667, 0.5, 0.1118], ["Si", 0.8333, 0.8333, 0.1118], ["Si", 0.6667, 1.0, 0.1118], ["Si", 0.8333, 0.3333, 0.1118], ["Si", 0.0, 0.6667, 0.1118], ["Si", 0.0, 0.1667, 0.1118], ["C", 0.1667, 0.6667, 0.1258], ["C", 0.3333, 0.0, 0.1258], ["C", 0.1667, 0.1667, 0.1258], ["C", 0.3333, 0.5, 0.1258], ["C", 0.5, 0.8333, 0.1258], ["C", 0.5, 0.3333, 0.1258], ["C", 0.6667, 0.6667, 0.1258], ["C", 0.8333, 0.0, 0.1258], ["C", 0.6667, 0.1667, 0.1258], ["C", 0.8333, 0.5, 0.1258], ["C", 0.0, 0.8333, 0.1258], ["C", 0.0, 0.3333, 0.1258], ["Si", 0.1667, 0.6667, 0.1677], ["Si", 0.3333, 0.0, 0.1677], ["Si", 0.1667, 0.1667, 0.1677], ["Si", 0.3333, 0.5, 0.1677], ["Si", 0.5, 0.8333, 0.1677], ["Si", 0.5, 0.3333, 0.1677], ["Si", 0.6667, 0.6667, 0.1677], ["Si", 0.8333, 0.0, 0.1677], ["Si", 0.6667, 0.1667, 0.1677], ["Si", 0.8333, 0.5, 0.1677], ["Si", 0.0, 0.8333, 0.1677], ["Si", 0.0, 0.3333, 0.1677], ["C", 1.0, 0.5, 0.1815], ["C", 0.1667, 0.8333, 0.1815], ["C", 0.0, 0.0, 0.1815], ["C", 0.1667, 0.3333, 0.1815], ["C", 0.3333, 0.6667, 0.1815], ["C", 0.3333, 0.1667, 0.1815], ["C", 0.5, 0.5, 0.1815], ["C", 0.6667, 0.8333, 0.1815], ["C", 0.5, 1.0, 0.1815], ["C", 0.6667, 0.3333, 0.1815], ["C", 0.8333, 0.6667, 0.1815], ["C", 0.8333, 0.1667, 0.1815], ["Si", 1.0, 0.5, 0.2235], ["Si", 0.1667, 0.8333, 0.2235], ["Si", 0.0, 0.0, 0.2235], ["Si", 0.1667, 0.3333, 0.2235], ["Si", 0.3333, 0.6667, 0.2235], ["Si", 0.3333, 0.1667, 0.2235], ["Si", 0.5, 0.5, 0.2235], ["Si", 0.6667, 0.8333, 0.2235], ["Si", 0.5, 1.0, 0.2235], ["Si", 0.6667, 0.3333, 0.2235], ["Si", 0.8333, 0.6667, 0.2235], ["Si", 0.8333, 0.1667, 0.2235], ["C", 0.1667, 0.6667, 0.2375], ["C", 0.3333, 0.0, 0.2375], ["C", 0.1667, 0.1667, 0.2375], ["C", 0.3333, 0.5, 0.2375], ["C", 0.5, 0.8333, 0.2375], ["C", 0.5, 0.3333, 0.2375], ["C", 0.6667, 0.6667, 0.2375], ["C", 0.8333, 0.0, 0.2375], ["C", 0.6667, 0.1667, 0.2375], ["C", 0.8333, 0.5, 0.2375], ["C", 0.0, 0.8333, 0.2375], ["C", 0.0, 0.3333, 0.2375], ["H", 0.1667, 0.6667, 0.2613], ["H", 0.3333, 0.0, 0.2613], ["H", 0.1667, 0.1667, 0.2613], ["H", 0.3333, 0.5, 0.2613], ["H", 0.5, 0.8333, 0.2613], ["H", 0.5, 0.3333, 0.2613], ["H", 0.6667, 0.6667, 0.2613], ["H", 0.8333, 0.0, 0.2613], ["H", 0.6667, 0.1667, 0.2613], ["H", 0.8333, 0.5, 0.2613], ["H", 0.0, 0.8333, 0.2613], ["H", 0.0, 0.3333, 0.2613], ["O", 0.8646, 0.8808, 0.8008], ["Ta", 0.1693, 0.1745, 0.6716], ["Ta", 0.0225, 0.6594, 0.9376], ["O", 0.9337, 0.7762, 0.8491], ["Ta", 0.3136, 0.2612, 0.7347], ["O", 0.6657, 0.3338, 0.6431], ["O", 0.9379, 0.2219, 0.7548], ["O", 0.4493, 0.1552, 0.8054], ["O", 0.6138, 0.1391, 0.9155], ["O", 0.1772, 0.4185, 0.871], ["O", 0.1868, 0.3213, 0.6445], ["Al", 0.7575, 0.3517, 0.7289], ["O", 0.1514, 0.1813, 0.9136], ["O", 0.2898, 0.7626, 0.8126], ["Ta", 0.0746, 0.3796, 0.7326], ["Al", 0.2742, 0.5718, 0.8922], ["Al", 0.4314, 0.7948, 0.8355], ["O", 0.5318, 0.7638, 0.7056], ["O", 0.1538, 0.1347, 0.8118], ["Ta", 0.7542, 0.65, 0.7411], ["O", 0.5548, 0.7548, 0.8135], ["O", 0.7008, 0.854, 0.9638], ["O", 0.1656, 0.5269, 0.7001], ["O", 0.3251, 0.1677, 0.9632], ["O", 0.0764, 0.5241, 0.7591], ["Al", 0.7138, 0.8961, 0.7969], ["O", 0.0193, 0.5264, 0.6452], ["O", 0.3412, 0.6714, 0.9652], ["O", 0.9011, 0.6022, 0.9035], ["O", 0.2495, 0.3899, 0.7477], ["O", 0.4904, 0.3197, 0.7534], ["Ta", 0.1668, 0.0506, 0.8896], ["O", 0.3668, 0.7147, 0.7605], ["Al", 0.4, 0.0737, 0.8404], ["O", 0.2068, 0.677, 0.9157], ["O", 0.6749, 0.219, 0.7568], ["O", 0.6213, 0.2948, 0.9636], ["O", 0.7786, 0.1387, 0.8638], ["O", 0.1727, 0.8284, 0.6426], ["O", 0.9831, 0.8797, 0.9083], ["Al", 0.8482, 0.0257, 0.8783], ["O", 0.4234, 0.5694, 0.9101], ["Ta", 0.6484, 0.4776, 0.6677], ["Al", 0.4979, 0.3494, 0.8758], ["Al", 0.6716, 0.0289, 0.9383], ["O", 0.7541, 0.3233, 0.8139], ["O", 0.5247, 0.8628, 0.9181], ["O", 0.8015, 0.1494, 0.9641], ["Ta", 0.606, 0.3154, 0.7898], ["O", 0.4118, 0.7041, 0.8684], ["O", 0.8795, 0.6889, 0.9616], ["O", 0.5054, 0.483, 0.6447], ["Ta", 0.8106, 0.6938, 0.8805], ["O", 0.3387, 0.6896, 0.646], ["O", 0.9236, 0.8148, 0.7351], ["Al", 0.3065, 0.9813, 0.6626], ["O", 0.6434, 0.8457, 0.6452], ["O", 0.1885, 0.0046, 0.6882], ["O", 0.3655, 0.2948, 0.6941], ["O", 0.19, 0.0719, 0.7424], ["Al", 0.8333, 0.2238, 0.8275], ["O", 0.9949, 0.5105, 0.9622], ["Al", 0.846, 0.8823, 0.9381], ["Ta", 0.0467, 0.932, 0.8182], ["O", 0.8859, 0.3286, 0.7078], ["O", 0.7482, 0.0732, 0.8036], ["O", 0.2154, 0.9805, 0.8508], ["O", 0.6744, 0.9272, 0.7585], ["O", 0.6409, 0.5294, 0.8676], ["O", 0.7237, 0.8336, 0.8713], ["O", 0.0923, 0.2222, 0.7034], ["Ta", 0.1535, 0.6593, 0.675], ["O", 0.8315, 0.1981, 0.6455], ["O", 0.1681, 0.3257, 0.9651], ["O", 0.3358, 0.4545, 0.8155], ["O", 0.6432, 0.0557, 0.6897], ["O", 0.8139, 0.0103, 0.9167], ["O", 0.2177, 0.8414, 0.7438], ["Al", 0.7587, 0.2361, 0.6765], ["O", 0.0502, 0.7169, 0.6977], ["O", 0.5918, 0.6528, 0.7616], ["O", 0.603, 0.4808, 0.8032], ["O", 0.0179, 0.0287, 0.6458], ["Al", 0.3653, 0.8063, 0.941], ["O", 0.5128, 0.3575, 0.9149], ["Ta", 0.2033, 0.7202, 0.7739], ["O", 0.0167, 0.0735, 0.8617], ["Al", 0.5357, 0.5228, 0.9297], ["O", 0.0053, 0.0066, 0.9635], ["O", 0.313, 0.2551, 0.8644], ["O", 0.3354, 0.8537, 0.6863], ["Al", 0.5056, 0.574, 0.8002], ["O", 0.6795, 0.5924, 0.7035], ["Al", 0.6081, 0.111, 0.8774], ["Ta", 0.5244, 0.8723, 0.6741], ["O", 0.67, 0.3389, 0.695], ["O", 0.7998, 0.6271, 0.6459], ["Al", 0.5599, 0.7481, 0.8952], ["O", 0.1784, 0.8192, 0.9614], ["O", 0.489, 0.9731, 0.8503], ["O", 0.4889, 0.9793, 0.9626], ["O", 0.4746, 0.0002, 0.6431], ["Al", 0.166, 0.1755, 0.9512], ["Al", 0.1141, 0.8933, 0.7218], ["Al", 0.4921, 0.1971, 0.9352], ["O", 0.5091, 0.5027, 0.9661], ["Al", 0.7593, 0.1164, 0.7647], ["O", 0.0164, 0.2977, 0.823], ["Al", 0.5281, 0.7682, 0.7439], ["Ta", 0.1843, 0.3071, 0.8379], ["O", 0.538, 0.2182, 0.8629], ["O", 0.789, 0.5018, 0.7515], ["O", 0.0958, 0.8245, 0.7947], ["O", 0.6964, 0.6985, 0.9181], ["O", 0.3214, 0.1428, 0.6433], ["O", 0.3245, 0.0621, 0.9104]]}, "definitions": "The barrier for holes is the channel's valence edge less the insulator's, and that for electrons is the insulator's conduction edge less the channel's. By our own rule, the glass's valence edge passes over one filled level for every 20 anions, which in oxides usually puts it 0.2 to 0.7 eV under the highest, and with nitrogen can put it further. Its conduction edge passes over up to as many empty levels that are spread over fewer than ten atoms.", "run_times": ["r²SCAN and HSE06 on the channel's crystal (8 atoms): 8 s on 16 vCPUs (Intel Xeon).", "melt, quench and vibrations of the glass with PET-MAD, 6 runs (110 atoms): 2,132 to 2,252 s each on 4 vCPUs (AMD EPYC).", "r²SCAN relaxation of the glass in the DFT code, 6 runs (110 atoms): 205 to 323 s each on 16 vCPUs (AMD EPYC, Intel Xeon).", "levels of the glass in the DFT code, once with HSE06 and twice with dielectric-dependent PBE0, 6 runs (110 atoms): 183 to 778 s each on 16 vCPUs (AMD EPYC, Intel Xeon).", "melt and quench of the insulator on the channel with PET-MAD, 10 runs (284 atoms): 673 to 5,491 s each on 16 vCPUs (AMD EPYC, Intel Xeon).", "r²SCAN relaxation of the stack in the DFT code, 10 runs (380 atoms): 177 to 389 s each on 16 vCPUs (AMD EPYC, Intel Xeon)."]}